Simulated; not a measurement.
{"formula": "Mn2Pd9Bi", "space_group": "P4/mmm", "property": "Bader charges", "method": {"name": "r²SCAN, with Bader's analysis of the density", "program": "our DFT code", "known_error": "In our tests on over 100 crystals, our DFT code's and VASP's mean charges of an element differed by 0.01 e in the median, and by about 0.3 e at most, in perchlorates, where our DFT code's match a calculation with all the electrons."}, "notes": ["Sites are numbered by element in the order of the structure's list, and are given only where an element's atoms differ by 0.05 e or more.", "A Bader charge is not an oxidation state: in a salt it's usually smaller, and in an alloy it also counts how the atoms share the space.", "Our own script averages the atoms' charges, and gives any maximum of the density on a bond between two like atoms of a non-metal or metalloid to those atoms.", "Electrons between the atoms, as in an electride, count as an atom's unless the density has a maximum there.", "The values leave out spin–orbit coupling.", "The remaining notes are on the crystal's structure and ground state.", "r²SCAN can give a metal moments that are too large, or that the real one lacks, and can choose the wrong order."], "caution": "The crystal's structure or ground state is in some doubt; see the notes after the results.", "structure": {"cell": {"a": 3.981, "c": 11.837}, "sites": [["Mn", "2g", 0, 0, 0.3416], ["Pd", "1c", 0.5, 0.5, 0], ["Pd", "2e", 0, 0.5, 0.5], ["Pd", "2h", 0.5, 0.5, 0.3385], ["Pd", "4i", 0, 0.5, 0.1784], ["Bi", "1a", 0, 0, 0]], "relaxed_in": "r²SCAN", "starting_structure": "a calculated one from the Alexandria database"}, "values": {"mean_charges_e": {"Mn": 0.97, "Pd": -0.29, "Bi": 0.71}, "charges_of_unlike_sites_e": {"Pd1": -0.26, "Pd2": -0.34, "Pd3": -0.29, "Pd4": -0.28}, "mean_basin_volumes_Å3": {"Mn": 11.0, "Pd": 16.4, "Bi": 18.2}}, "ground_state": {"method": "r²SCAN", "program": "our DFT code", "energy_above_hull_meV_per_atom": 6, "magnetic_order": "ferromagnetic", "kind_of_order_is_decided_in_this_method": false}, "notes_on_the_results": {"notes": ["The remaining notes are on the crystal's structure and ground state.", "The magnetic order is undecided, since the lowest states are too close to rank with confidence."]}, "run_times": {"this_property": ["Our DFT code, r²SCAN single point with Bader charges (12 atoms, 648 k-points, spin-polarised): 34 s on 16 vCPUs (AMD EPYC)."]}}